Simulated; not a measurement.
{"fragment": "Al(N(CH3)2)3Cl", "formula": "AlC6H18N3Cl", "face": "Al₃Ta(110)", "about": "Part of a network of reactions for the thermal atomic layer deposition of Al3Ta on itself. The slab was cut from the crystal at rev-vdW-DF2's lattice (a = 3.846, c = 8.550 Å), and is 8.1 Å thick, with its lowest 57% of atoms held and Al outermost. In rev-vdW-DF2 it had the lowest surface energy of 23 endings of 9 low-index faces that aren't polar, each in its smallest cell, at chemical potentials midway between those of the film's equilibria with its two neighbouring solids. In rev-vdW-DF2's tests of this slab with Cl, CO and an adatom, a finer k-mesh than the energies' moved an energy of adsorption by up to 0.01 eV (0.7%), a wider cell (where the site was the same) by 0.01 eV (0.6%), and more held layers by 0.04 eV (2.3%), where the percentages are of those energies' mean size.", "method": "Plane-wave PAW DFT. rev-vdW-DF2 made the structures and vibrations, from starts that learned potentials proposed, and r²SCAN+rVV10, optB88-vdW and RPBE are single points on those structures. optB88-vdW is close kin to rev-vdW-DF2, so their agreement shows little, and RPBE has no dispersion, so it binds large fragments too weakly. A star marks what is adsorbed. Each fragment is alone in its cell on a clean face, where a film that grows is crowded and rough. Energies are electronic, with no zero-point energy unless they say so. The slab is Al88Ta24, with its lowest 64 atoms held, in a cell of 1.86 nm² by 27.5 Å, with a dipole correction. Its k-mesh is 2×2 shifted for structures and 3×3 shifted for energies, which are extrapolated from a Gaussian smearing of 0.2 eV. Each energy had a search for lower electronic states. rev-vdW-DF2's also tested for a magnet, and the other methods have spin only where it found one. Free molecules and solids were relaxed in rev-vdW-DF2 too, in cells and meshes of their own, and each method has one cutoff for them and the slab. Atoms count as bonded within 1.22 times the sum of their covalent radii plus 0.1 Å, and hollows of different stacking aren't told apart. Wavenumbers are with the slab held still, so by the reduced mass the stretch of a bond to one of its atoms is too low, by up to about half where that atom is much the lighter.", "search": "The learned potential PET-MAD relaxed 112 starts, which were made by docking it at random sites. It then tried 96 changes to the lowest. Another learned potential relaxed 144 more starts. DFT relaxed 4 of the proposed structures.", "known_errors": ["Against 9 binding energies of H, O and small molecules on Ru, Rh and Ir, derived from measurements, the mean absolute error was 0.33 eV (29% of the mean size) in rev-vdW-DF2, 0.49 (43%) in r²SCAN+rVV10, 0.33 (29%) in optB88-vdW and 0.29 (25%) in RPBE. In rev-vdW-DF2, all of them were too strong. RPBE's error is mostly that of NH₃ and two alkanes, which it binds too weakly or not at all. In rev-vdW-DF2, 7 differences between them of over 0.2 eV (0.61 on average) were 25% off, and 100% had the right sign. So rev-vdW-DF2 missed our pass mark (0.2 eV and 25%, with differences under 50% off and 85% right in sign). Trends between faces are barely tested. No measured case had a halogen, a precursor or a large ligand, or was on Mo or a compound.", "In all 26 whole reactions that were checked against tabulated enthalpies (of metal halides, carbonyls and RuO₄), all four methods put the way from the gaseous precursor to the film too far uphill, by a mean 1.6 to 1.9 eV a molecule (47% to 57% of the mean size). Their spread doesn't show this error, and how it's shared among the steps is unknown.", "A random 75 early fragments were searched again, about three times as hard and from another seed. In rev-vdW-DF2 that found a state over 0.1 eV lower (3% of a mean formation energy) in 6 of them, by at most 0.8 eV. The larger ones among them had had about 50 to 65 starts on PET-MAD, where later ones have 112."], "first_starts_that_became_something_else_on_PET-MAD": {"Al(N(CH3)2)3* + Cl*": 19, "Al(N(CH3)2)2* + N(CH3)2* + Cl*": 1, "Al(N(CH3)2)2Cl* + N(CH3)2*": 1}, "formation_energy_eV": {"reaction": "Al(solid) + 6 CH4(g) + 3 NH3(g) + HCl(g) → Al(N(CH3)2)3Cl* + 8 H2(g)", "rev-vdW-DF2": 0.68, "r²SCAN+rVV10": 1.2, "optB88-vdW": 0.17, "RPBE": 4.48, "range": "4.31 eV, 264% of their mean size (1.03 eV without RPBE)", "signs": "agree"}, "in_rev-vdW-DF2": {"bonded": "Al to 1 Al; N to 1 Al (×3)", "bonds_to_the_slab_Å": {"Al1–Al(s)": [3.06], "N6–Al(s)": [2.04], "N15–Al(s)": [2.08], "N24–Al(s)": [2.07]}, "own_bonds_Å": {"Al1–N6": 1.94, "C2–N6": 1.49, "N6–C7": 1.48, "Al1–N15": 2.05, "C11–N15": 1.5, "N15–C16": 1.49, "Al1–N24": 1.99, "C20–N24": 1.49, "N24–C25": 1.49, "Al1–Cl29": 2.21}, "bader_charge_e": -1.17, "bader_charges_e": {"Al1": 2.34, "C2": 0.28, "N6": -1.51, "C7": 0.27, "C11": 0.27, "N15": -1.45, "C16": 0.26, "C20": 0.28, "N24": -1.48, "C25": 0.26, "Cl29": -0.81}, "work_function_eV": {"clean": 4.01, "with_it": 3.82}, "largest_move_of_a_slab_atom_Å": 0.34, "poses_and_their_eV_above_it_on_the_structures_mesh": [["Al to 1 Al; N to 1 Al (×3)", 0.0], ["N to 1 Al (×2)", 0.08], ["N to 1 Al (×2)", 0.19], ["Al to 1 Al; N to 1 Al (×3)", 0.19]], "structure_Å": "Al1 0.00 0.00 2.52; C2 -0.82 -2.79 2.78; H3 -0.89 -2.61 3.87; H4 -1.81 -2.65 2.32; H5 -0.53 -3.84 2.60; N6 0.18 -1.89 2.15; C7 1.51 -2.37 2.61; H8 2.32 -1.88 2.06; H9 1.59 -3.47 2.43; H10 1.64 -2.21 3.69; C11 2.87 0.62 3.05; H12 3.68 1.37 3.02; H13 2.59 0.45 4.11; H14 3.26 -0.30 2.62; N15 1.70 1.13 2.27; C16 1.42 2.48 2.83; H17 1.20 2.41 3.91; H18 2.29 3.14 2.68; H19 0.55 2.95 2.34; C20 -2.92 -0.28 3.09; H21 -3.91 0.19 2.93; H22 -3.02 -1.34 2.82; H23 -2.64 -0.19 4.15; N24 -1.93 0.41 2.21; C25 -2.10 1.86 2.51; H26 -1.47 2.47 1.84; H27 -1.84 2.08 3.56; H28 -3.15 2.17 2.34; Cl29 0.00 0.05 4.72; Al(s) -0.13 -1.90 0.13; Al(s) 2.25 1.34 0.26; Al(s) -2.25 -0.07 0.23"}, "run_times": ["a search for a fragment's poses with the learned potential PET-MAD (141 atoms): 1,341 s on 16 vCPUs (Intel Xeon).", "relaxations with a learned potential, and not DFT (141 atoms): 33 s on one shared H100.", "rev-vdW-DF2 relaxation of a slab, 5 runs (112 to 141 atoms): 74 to 275 s each on 16 vCPUs (AMD EPYC).", "rev-vdW-DF2 single point on a slab, with a search for lower electronic states, 2 runs (112 atoms): 42 to 577 s each on 16 vCPUs (AMD EPYC).", "r²SCAN+rVV10 single point on a slab, with a search for lower electronic states, 2 runs (112 to 141 atoms): 257 to 266 s each on 16 vCPUs (AMD EPYC).", "optB88-vdW single point on a slab, with a search for lower electronic states, 2 runs (112 to 141 atoms): 103 to 171 s each on 16 vCPUs (AMD EPYC, Intel Xeon).", "RPBE single point on a slab, with a search for lower electronic states, 2 runs (112 to 141 atoms): 72 to 89 s each on 16 vCPUs (AMD EPYC, Intel Xeon).", "a run of the DFT code that needed more memory, 2 runs (141 atoms): 248 to 363 s each on 16 vCPUs (AMD EPYC).", "rev-vdW-DF2 single point on a slab, with a search for lower electronic states, 2 runs (141 atoms): 167 to 168 s each on 32 vCPUs (AMD EPYC).", "rev-vdW-DF2 force constants of an adsorbate by finite differences in the DFT code, 5 runs (141 atoms): 986 to 2,458 s each on 16 vCPUs (AMD EPYC, Intel Xeon)."]}